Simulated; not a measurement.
{"formula": "K3MnH5", "space_group": "I4/mcm", "property": "dielectric response", "method": {"name": "r²SCAN finite displacements for the vibrations and the Born charges, by forces and Berry phases, and HSE06 perturbation theory for the electronic permittivity, at 0 K, in its magnetic order", "program": "dft", "known_error": "In our tests of this method on magnetic insulators in which HSE06 gave a value, most of them with a U, the electronic permittivity was typically 5% from the measured one (12 crystals, whose mean errors reached 10%), and the static one typically 7% (15, many measured at room temperature, whose mean errors reached 21%)."}, "notes": ["Perturbation theory here doesn't take r²SCAN with spin, so the electronic permittivity is HSE06's, on the same structure.", "The indices and the reflectance, at normal incidence, hold well below the gap and above the vibrations, and the polarisability is by Clausius and Mossotti's relation. A single permittivity is a mean over directions, and the single index and the reflectance follow from the mean electronic permittivity. The principal indices are listed lowest first, and the birefringence is their spread.", "Tensors have x along a and y in the plane of a and b, and a Born tensor is that of the atom at its site's listed position, with a row for each direction of the field. An element's sites are numbered in the structure's order.", "The listed frequencies are harmonic, at Γ and transverse, with each degenerate set given once. Stability away from Γ wasn't calculated.", "The remaining notes are on the crystal's structure and ground state.", "r²SCAN can choose the wrong magnetic order, or give one to a crystal that really has none."], "caution": "The crystal's structure or ground state is in some doubt; see the notes after the results.", "structure": {"cell": {"a": 7.532, "c": 11.615}, "sites": [["K", "4a", 0, 0, 0.25], ["K", "8h", 0.182, 0.682, 0], ["Mn", "4b", 0, 0.5, 0.25], ["H", "4c", 0, 0, 0], ["H", "16l", 0.1297, 0.6297, 0.3434]], "relaxed_in": "r²SCAN", "starting_structure": "a calculated one from the Materials Project"}, "values": {"static_permittivity": 8.45, "electronic_permittivity": 2.84, "ionic_permittivity": 5.61, "refractive_index": 1.69, "principal_refractive_indices": [1.683, 1.683, 1.693], "birefringence": 0.011, "reflectance_below_the_gap": 0.065, "electronic_polarisability_Å3_per_formula_unit": 15.0, "static_permittivity_tensor": [[8.6, 0, 0], [0, 8.6, 0], [0, 0, 8.16]], "electronic_permittivity_tensor": [[2.83, 0, 0], [0, 2.83, 0], [0, 0, 2.87]], "born_charges_e": [{"site": "K1", "mean": 1.07, "tensor": [[1.13, 0, 0], [0, 1.13, 0], [0, 0, 0.95]]}, {"site": "K2", "mean": 1.02, "tensor": [[0.97, 0.07, 0], [0.07, 0.97, 0], [0, 0, 1.1]]}, {"site": "Mn", "mean": 0.81, "tensor": [[0.75, 0, 0], [0, 0.75, 0], [0, 0, 0.92]]}, {"site": "H1", "mean": -1.0, "tensor": [[-0.98, 0.06, 0], [-0.06, -0.98, 0], [0, 0, -1.04]]}, {"site": "H2", "mean": -0.73, "tensor": [[-0.71, -0.15, -0.14], [-0.15, -0.71, -0.14], [-0.16, -0.16, -0.76]]}], "infrared_active_frequencies_cm-1": [79, 107, 108, 133, 147, 217, 458, 470, 512, 642, 698, 1399, 1403], "permittivity_that_each_adds": [0.84, 0.33, 0.74, 0.51, 0.43, 0.03, 1.31, 0.92, 0.02, 0.3, 0.0, 0.07, 0.11], "other_optical_frequencies_cm-1": [63, 74, 77, 93, 105, 106, 107, 127, 129, 157, 240, 292, 308, 440, 510, 513, 542, 588, 634, 644, 1395, 1402, 1422, 1434], "highest_polar_longitudinal_frequency_cm-1": 1459}, "ground_state": {"method": "r²SCAN", "program": "dft", "energy_above_hull_meV_per_atom": 0, "magnetic_order": "antiferromagnetic"}, "notes_on_the_results": {"notes": ["Of the 5.61 that the ions add to the mean permittivity, 1.31 comes from the vibration at 458 cm⁻¹ (kinetic energy 96% H), 0.92 from that at 470 cm⁻¹ (96% H) and 0.84 from that at 79 cm⁻¹ (95% K). The polar vibrations' mean frequency, weighted by what each adds and taken over inverse squares, is 140 cm⁻¹.", "The lowest optical vibration's kinetic energy is 80% K and 18% Mn, and the highest one's 100% H.", "The structure's symmetry forbids piezoelectricity.", "For comparison, the crystal was relaxed again and calculated wholly in PBEsol, with a U of 3.9 eV on Mn. Its volume there is 2.0% smaller. Its gap on the k-mesh is then 3.01 eV. That gives a mean electronic permittivity of 3.14 and a static one of 9.33, with the lowest vibration at 66 cm⁻¹. That relaxation, and any run in PBEsol with phonons or Berry phases, count in this record's times, but not in its values.", "The remaining notes are on the crystal's structure and ground state.", "Without a U, the gap in r²SCAN of a compound with moments on an open d shell can be several times too narrow."]}, "run_times": {"this_property": ["r²SCAN finite-difference Γ-point phonons with their ground state (18 atoms, 3×3×3 k-mesh, spin-polarised): 2.2 min on 16 vCPUs (AMD EPYC).", "r²SCAN single point with Berry-phase polarisation, 9 runs (18 atoms, 3×3×3 k-mesh, spin-polarised): 14 to 21 s each on 4 vCPUs, summing to 2.8 min.", "r²SCAN single point with Berry-phase polarisation, 5 runs (18 atoms, 3×3×3 k-mesh, spin-polarised): 8 to 11 s each on 16 vCPUs (AMD EPYC), summing to 50 s.", "HSE06 single point (18 atoms, 2×2×2 k-mesh, spin-polarised): 14 s on 16 vCPUs (AMD EPYC).", "HSE06 DFPT permittivity and Born charges with their ground state (18 atoms, 2×2×2 k-mesh, further k-points of its own for the field's response, spin-polarised): 1.8 min on 16 vCPUs (AMD EPYC).", "PBEsol+U single point, 2 runs (18 atoms, spin-polarised): 14 s (3×3×3 k-mesh) and 20 s (5×5×5 k-mesh) on 4 vCPUs (AMD EPYC).", "PBEsol+U relaxation (18 atoms, 3×3×3 k-mesh, spin-polarised, 6 steps): 18 s on 4 vCPUs (AMD EPYC).", "PBEsol+U single point with band energies (18 atoms, 5×5×5 k-mesh, bands at 42 k-points, spin-polarised): 15 s on 16 vCPUs (AMD EPYC).", "PBEsol+U single point with band energies (18 atoms, 5×5×5 k-mesh, bands at 11 k-points, spin-polarised): 21 s on 4 vCPUs (AMD EPYC).", "PBEsol+U DFPT Γ-point phonons, permittivity and Born charges with their ground state (18 atoms, 3×3×3 k-mesh, further k-points of its own for the field's response, spin-polarised): 38 s on 16 vCPUs (AMD EPYC).", "Together these used 1.8 vCPU-hours."]}}